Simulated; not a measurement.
{"formula": "CaSnI4", "space_group": "C2/m", "property": "refractive index and optical absorption", "method": {"name": "r²SCAN+rVV10 by independent particles, moved to HSE06's gap, without excitons, local fields, phonons or spin–orbit coupling", "program": "dft", "known_error": "In our tests on 54 crystals with direct gaps over 1.2 eV, it missed the refractive index measured below the gap by 3% on average, while Abbe numbers were about a quarter too high, and absorption near the edge was often only half the measured."}, "notes": ["Local fields would lower the index and the absorption most for light polarised perpendicular to its layers. In our tests on four layered semiconductors, that index less the one within the layers was 0.2 to 0.6 too high, so a large birefringence may be half the real one, and a small one many times too small or of the wrong sign. If p, d or f levels of I form a band edge, spin–orbit coupling mixes them, which can shrink the spread between polarisations.", "The onsets share the error of HSE06's gap. In our tests on 31 oxides and halides of Zn, Cd, Ga, In, Ge, Sn or Sb, HSE06's gap was nearly always narrower than the measured one, by 0.55 eV on average.", "Coordinates of k are in the reciprocal axes of the conventional cell.", "The remaining notes are on the crystal's structure and ground state.", "The gap of a halide in r²SCAN+rVV10 is typically 25 to 35% too narrow, by our tests.", "With spin–orbit coupling a gap in r²SCAN+rVV10 is usually too narrow, so it needn't be nearer the real one than the gap without."], "caution": "Some of these results are doubtful; see the notes after them.", "values": {"refractive_index_at_long_wavelengths": 2.29, "electronic_permittivity": 5.25, "refractive_index_at_589_nm": 2.46, "refractive_index_at_589_nm_by_polarisation": {"at 14° from a": 2.4, "at 15° from c": 2.49, "along b": 2.49}, "birefringence_at_long_wavelengths": 0.065, "birefringence_at_589_nm": 0.095, "abbe_number": 9.4, "onset_of_direct_absorption_at_1_per_μm_eV": 3.02, "onset_above_band_gap_eV": 0.22, "onset_of_direct_absorption_at_10_per_μm_eV": 3.45, "direct_absorption_at_589_nm_per_μm": 0, "efficiency_of_an_ideal_solar_cell_0.5_μm_thick_by_direct_absorption_percent": 4.2}, "structure": {"cell": {"a": 15.934, "b": 4.469, "c": 7.817, "beta": 119.06}, "sites": [["Ca", "2a", 0, 0, 0], ["Sn", "2d", 0, 0.5, 0.5], ["I", "4i", 0.1302, 0, 0.8022], ["I", "4i", 0.372, 0, 0.7097]], "relaxed_in": "r²SCAN+rVV10", "starting_structure": "a calculated one, made by putting other elements into a structure from the Materials Project or the Crystallography Open Database and relaxing it with the learned potential PET-OMat"}, "ground_state": {"method": "r²SCAN+rVV10", "program": "dft", "energy_above_hull_meV_per_atom": 0, "magnetic_order": "none"}, "notes_on_the_results": {"notes": ["Every transition is moved up by 0.38 eV, which makes the least direct gap 2.92 eV, as in HSE06. The band gap in HSE06 is 2.80 eV, and without phonons nothing is absorbed between the two.", "The transition across r²SCAN+rVV10's least direct gap, at the zone-boundary point k = (0, 0, 0.5), is allowed: its Kane energy 2|p|²/m is 1.72 eV, as a mean over polarisations.", "Some polarisation reaches 1 per μm at 2.94 eV, and at 3.30 eV all of them do, a spread of 0.37 eV. The first polarisation lies perpendicular to the ab plane and the last at 22° from a, 69° apart.", "Up to 10 eV, the mean ε₂, smoothed by 0.1 eV, has peaks of 7.9 at 4.2 eV and 9.9 at 5.1 eV.", "Sunlight (AM1.5G) offers 3.1 mA/cm² above the band gap of 2.80 eV, of which a film 500 nm thick on a mirror, with no reflection at its front, absorbs 1.8 by direct transitions. With only the radiative loss of a perfect absorber with that gap, a film's efficiency would be 4.2%.", "Spin–orbit coupling, which is left out, narrows the least direct gap by 0.17 eV, and may move the onsets by as much."]}, "run_times": {"this_property": ["HSE06 single point with band energies (6 atoms, 45 k-points, bands at 10 k-points): 17 s on 16 vCPUs (AMD EPYC).", "r²SCAN+rVV10 single point with independent-particle optics (6 atoms, 64 k-points, 32-point k-mesh for the optics, 92 bands, k·p interpolation between the k-points): 61 s on 4 vCPUs (AMD EPYC).", "r²SCAN+rVV10 single point with independent-particle optics (6 atoms, 64 k-points, 1 k-point for the optics, 22 empty bands): 26 s on 4 vCPUs (AMD EPYC).", "Together these used 10 vCPU-minutes."]}}